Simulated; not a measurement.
{"formula": "Sb2Te3", "space_group": "R-3m", "property": "an insulator's quasiparticle gap, with spin–orbit coupling", "method": {"name": "G₀W₀ with spin–orbit coupling, starting from the crystal as relaxed in r²SCAN+rVV10", "program": "dft", "run_in": "G₀W₀ with spin–orbit coupling", "as_run": ["G₀W₀ from r²SCAN, by the DFT code, on the structure that r²SCAN+rVV10 relaxed in the DFT code, with the screening's full dependence on frequency and without phonons."], "in_general": "One step of many-body perturbation theory corrects the band edges, usually r²SCAN's. With elements beyond Ni, each then moves as spin–orbit coupling moves it in r²SCAN. Excitons and phonons are left out. On 23 heavy-atom crystals it missed measured gaps by 0.2 eV on average and 0.9 at worst, mostly too wide. Beyond those, CsF's was 0.8 too narrow. Copper's filled d levels make gaps about 1 eV too narrow, probably partly because our basis is incomplete. The DFT code calculates the quasiparticle levels, and r²SCAN's with and without the coupling. Our own scripts extrapolate the first in plane waves and k-points, interpolate them onto the crystal's denser bands, and add the coupling's effect."}, "values": {"band_gap_by_G₀W₀_plus_r²SCAN's_shift_by_spin–orbit_coupling_in_eV": null, "least_direct_gap_by_G₀W₀_plus_r²SCAN's_shift_by_spin–orbit_coupling_in_eV": null, "excess_of_the_least_direct_gap_over_the_band_gap_by_G₀W₀_plus_r²SCAN's_shift_by_spin–orbit_coupling_in_eV": null}, "structure": {"cell": {"a": 4.284, "c": 31}, "sites": [["Sb", "6c", 0, 0, 0.3971], ["Te", "3a", 0, 0, 0], ["Te", "6c", 0, 0, 0.2148]], "relaxed_in": "r²SCAN+rVV10", "starting_structure": "a measured one from the Crystallography Open Database"}, "notes_on_the_results": {"notes": ["G₀W₀ from r²SCAN, by the DFT code, on the structure that r²SCAN+rVV10 relaxed in the DFT code, with the screening's full dependence on frequency and without phonons.", "Band gap by G₀W₀, without spin–orbit coupling: 0.45 eV, direct, at Γ. Other k-points, in another valley or along a flat band, lie so near an edge in energy that whether the gap is direct is too close to tell. Taken at face value, the conduction band is 0.05 eV higher at a point near k = (0, 0.09, 1.19) than at Γ. Here k is in the reciprocal axes of the conventional cell.", "The gap with the coupling isn't given as a value. The coupling leaves r²SCAN with a least direct gap of 0.11 eV, too narrow to rule out an inversion of the bands. Adding its shifts all the same would leave 0.23 eV, which may be far out and doesn't count as a result. If the bands are inverted, the shifts go to the wrong states, and that figure is too wide by about twice r²SCAN's inverted gap.", "In r²SCAN without rVV10, G₀W₀'s two edge states lie 0.31 eV apart. With bare exact exchange in place of r²SCAN's exchange and correlation they would lie 3.4 eV apart, so screening takes back 2.9 eV. The quasiparticles' weights Z are 0.75 at the top and 0.76 at the bottom.", "Convergence: 100 k-points, with the screening and the empty bands cut off at 100 eV, give an unconverged 0.36 eV. Extrapolating the mesh, from 50 and 100 points, changes that by +0.01 eV. Extrapolating the basis, by runs with harder PAW files and cutoffs of up to 260 eV on a coarser mesh, and by a remainder that is fitted to higher cutoffs in small cells, changes it by +0.08 eV. The numerical error is about ±0.06 eV, mostly from the basis."], "on_the_method": {"caveats": ["The numerical error is about ±0.06 eV, mostly from the basis."]}}, "run_times": {"this_calculation": ["G₀W₀@r²SCAN quasiparticle energies with their ground state, 5 runs (5 atoms): from 12 s (4 k-points, 412 bands, 100 eV screening cutoff) to 3.9 min (4 k-points, 1,608 bands, 260 eV screening cutoff) on 4 vCPUs (Intel Xeon), summing to 8.3 min.", "G₀W₀@r²SCAN quasiparticle energies with their ground state (5 atoms, 100 k-points, 412 bands, 100 eV screening cutoff): 3.4 min on 16 vCPUs (Intel Xeon).", "r²SCAN+rVV10 single point with band energies, 2 runs (5 atoms, 169 k-points): 6 s (bands at 2 k-points) and 8 s (bands at 16 k-points) on 4 vCPUs (Intel Xeon).", "r²SCAN single point, 2 runs (5 atoms): 2 s (64 k-points) and 6 s (338 k-points) on 4 vCPUs (Intel Xeon).", "r²SCAN single point with band energies, 6 runs (5 atoms): from 4 s (169 k-points, bands at 2 k-points) to 12 s (169 k-points, bands at 88 k-points) on 4 vCPUs (Intel Xeon), summing to 39 s.", "r²SCAN+SOC single point with band energies (5 atoms, 100 k-points, with a search for the band edges over many further k-points): 53 s on 16 vCPUs (Intel Xeon).", "r²SCAN+SOC single point with band energies (5 atoms, 100 k-points, bands at 9 k-points): 23 s on 4 vCPUs (Intel Xeon).", "Together these used 1.8 vCPU-hours."]}}